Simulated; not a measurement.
{"material": "amorphous SiO₂/largely crystalline HfO₂ with an oxide layer of 75% Mo and 25% Te", "family": "dipole layers between amorphous silica and largely crystalline hafnia", "design": {"dopant": "Te", "codopant": "Mo", "share": 75}, "added_cations_1e14_per_cm2": {"Mo": 5.44, "Te": 1.81}, "method": "Learned potentials made this structure. NEP89 quenched the two films, and PET-MAD relaxed them, and then, with every mass set to 25 u, melted the middle of the stack at 5000 K, held it at 3200 K for 4.5 ps, cooled it to 1400 K in 9 ps and then to 100 K, and relaxed it. r²SCAN at 500 eV (PAW, Γ point, dipole correction) then relaxed it for up to 12 steps, towards 0.12 eV/Å. Atoms tagged 0 stayed where the potentials put them, and those tagged 2 moved as one body. The undoped stacks' and crystalline oxides' values were calculated beforehand in the DFT code, with the same PAW files. A threshold shift is the vacuum step of a blank, which is the same stack with a layer of HfO₂, less this stack's.", "check_against_measurements": "This method missed its check: for six elements, differences between mean shifts were 0.32 V off, where 0.25 was allowed and predicting no change gives 0.44. That supports a large change's direction, and not its size. The other quantities are unchecked. No measured shift was compared for Mo. No measured shift was compared for Te.", "limits": "There is no silicon channel, gate metal or fixed charge, and the layer was put at the interface by hand. The potentials have no explicit long-range electrostatics. PET-MAD's energies favour large dipoles more than r²SCAN's do, so it probably exaggerates differences between layers. The slab's free faces can set its gap. The melt's height is fixed by an assumed volume for each oxide, which the added thickness mostly repeats.", "note": "This is one small glass. Its step scatters from glass to glass by 0.6 to 1.2 V, depending on the layer, so only the mean of many is a prediction. A state's shares are as the DFT code divides it among the atoms, and another division would give other shares.", "zero_of_the_shifts": "The blank only adds HfO₂ to HfO₂, which should shift nothing, yet its vacuum step lies 0.26 ± 0.05 V from that of the stack with no layer, for an unknown cause. So the zero of these shifts is unsure by about that much, and those from the blank were mostly more negative than the measured ones.", "threshold_shift_of_all_cells_V": {"mean": -0.479, "standard_error": 0.072, "cells": 123, "mean_from_the_stack_with_no_layer": -0.195}, "r2SCAN": {"vacuum_step_hafnia_less_silica_eV": -1.332, "slab_gap_eV": 1.795, "highest_filled_state_shares": {"O": 0.94, "Si": 0.0, "Hf": 0.06, "Mo": 0.0, "Te": 0.0}, "lowest_empty_state_shares": {"O": 0.35, "Si": 0.0, "Hf": 0.02, "Mo": 0.62, "Te": 0.01}, "threshold_shift_V": 0.565, "largest_force_left_eV_per_angstrom": 0.111, "dopants": {"Mo": {"effective_coordination_number": 4.15, "oxygen_bond_angstrom": 1.795, "share_of_its_oxygens_on_Si": 0.04, "share_of_its_oxygens_on_Hf": 0.42}, "Te": {"effective_coordination_number": 3.83, "oxygen_bond_angstrom": 1.985, "share_of_its_oxygens_on_Si": 0.12, "share_of_its_oxygens_on_Hf": 0.5}}, "Si_O_Si_bridges": 46, "oxygens_on_one_Si": 4, "O_O_bonds": 0}, "structure_from_the_learned_potentials": {"cell_angstrom": [10.5, 10.5, 31.0], "elements": "O Si Si O O Si Si O O Si O O O O O O Si Si O O O O O Si O O O O O Si O O Si Si Si O O O O O Si O Si O O Si O Si O O O O O O Si Si Si O Si O Si O O O O O Si Si Si O O O O O Hf O O O O O Hf O Hf O Hf O O O O Hf O O O O O Hf O Hf Hf O Hf O O Hf Hf O O O O Hf O O Hf O O Hf Hf O Hf Hf O Hf Hf O O O Hf O O O O Hf O Hf O O Hf Hf O O O O O O O Mo O O O O O O O O O O O O O O O Te Mo Mo O O O Mo O O Mo O Mo Te", "tags": "100010010110110111110011000011111010011100101100100110011100101100100111222212212121221211222221122221211212112212211212111111212112211222111111111111111111111111111111111111", "positions_angstrom": [[0.753, 3.007, 10.726], [0.858, 0.258, 6.727], [0.683, 7.931, 6.379], [0.767, 7.976, 8.009], [0.55, 4.622, 15.111], [5.648, 7.048, 6.634], [1.409, 3.101, 6.792], [5.622, 8.162, 11.741], [6.904, 7.275, 5.581], [5.382, 1.029, 13.248], [1.821, 0.428, 11.822], [8.52, 2.298, 8.254], [4.831, 2.125, 12.148], [4.284, 10.375, 10.898], [2.857, 6.079, 8.099], [4.196, 0.078, 13.791], [2.837, 6.965, 12.28], [4.656, 1.475, 10.663], [10.319, 9.472, 12.594], [2.21, 9.034, 10.021], [10.346, 3.455, 6.534], [1.143, 9.414, 5.845], [3.663, 1.577, 16.052], [9.536, 8.642, 11.44], [4.306, 6.373, 5.978], [8.108, 4.556, 7.033], [7.948, 8.412, 7.666], [8.141, 2.042, 5.781], [8.022, 9.015, 11.548], [7.436, 2.473, 9.501], [9.253, 4.424, 11.635], [2.321, 6.621, 10.78], [5.496, 6.582, 11.486], [8.178, 8.204, 6.045], [6.513, 9.419, 11.297], [1.36, 10.481, 8.25], [1.685, 6.778, 5.851], [3.271, 1.915, 9.991], [6.426, 9.498, 9.662], [2.91, 8.58, 12.441], [8.206, 0.493, 6.335], [6.148, 6.028, 7.782], [9.781, 2.87, 11.431], [6.993, 0.261, 7.43], [1.736, 6.445, 13.36], [2.827, 9.759, 11.311], [1.627, 2.932, 8.379], [8.802, 3.104, 6.858], [10.086, 9.192, 10.009], [5.395, 8.51, 7.363], [6.852, 3.969, 9.284], [10.08, 4.532, 18.283], [4.803, 6.286, 10.026], [9.749, 0.4, 6.849], [2.838, 5.842, 6.505], [2.128, 3.038, 9.872], [8.536, 5.792, 11.066], [9.534, 7.006, 11.543], [6.639, 9.308, 8.098], [1.596, 1.596, 6.159], [0.536, 0.426, 12.842], [2.412, 4.269, 6.219], [6.978, 5.911, 11.636], [6.025, 1.666, 9.786], [9.667, 7.594, 5.856], [8.064, 9.692, 5.34], [3.258, 5.875, 9.673], [0.899, 9.18, 9.1], [7.376, 5.182, 8.35], [8.401, 5.908, 9.42], [8.467, 2.201, 10.723], [3.019, 4.349, 10.081], [4.592, 6.604, 23.849], [4.262, 8.354, 25.66], [3.114, 10.104, 25.234], [7.071, 4.854, 25.613], [8.496, 4.987, 21.83], [9.515, 8.357, 25.657], [7.114, 10.108, 23.654], [6.766, 8.258, 18.225], [0.45, 1.354, 24.127], [0.932, 4.762, 21.787], [5.706, 4.853, 24.135], [8.456, 1.273, 21.764], [3.116, 3.104, 25.231], [1.819, 4.86, 25.61], [5.902, 10.322, 19.851], [7.12, 6.598, 23.652], [6.115, 6.254, 19.903], [7.265, 10.037, 21.538], [4.59, 3.104, 23.841], [4.588, 10.107, 23.849], [9.841, 6.608, 23.844], [1.817, 1.354, 25.6], [9.514, 4.86, 25.66], [2.155, 10.115, 21.427], [6.048, 8.352, 22.001], [8.37, 6.604, 25.237], [5.705, 1.356, 24.138], [9.512, 1.35, 25.655], [8.368, 3.105, 25.242], [9.255, 3.16, 20.39], [1.864, 3.108, 23.647], [1.959, 2.905, 21.522], [2.536, 1.481, 18.145], [7.12, 3.105, 23.655], [0.814, 6.735, 20.004], [9.84, 3.108, 23.851], [6.181, 3.258, 20.087], [9.874, 8.413, 20.228], [9.834, 10.104, 23.839], [7.073, 8.354, 25.605], [9.882, 1.176, 20.249], [1.864, 10.101, 23.646], [1.869, 6.604, 23.647], [7.584, 3.13, 21.608], [9.93, 5.1, 20.268], [4.259, 1.359, 25.659], [4.7, 1.578, 20.431], [3.116, 6.603, 25.235], [3.88, 8.112, 18.392], [2.824, 10.394, 15.156], [7.338, 6.739, 21.565], [9.772, 8.356, 18.126], [1.336, 2.307, 19.649], [3.181, 8.455, 21.344], [0.455, 4.858, 24.132], [8.727, 6.669, 19.998], [1.821, 8.356, 25.604], [0.654, 1.349, 21.98], [0.676, 8.406, 22.007], [8.368, 10.104, 25.236], [7.07, 1.358, 25.614], [2.053, 6.882, 21.56], [5.932, 4.858, 22.008], [4.261, 4.85, 25.654], [0.454, 8.358, 24.129], [5.702, 8.356, 24.135], [2.46, 6.152, 16.974], [3.252, 1.307, 21.902], [4.385, 4.94, 18.443], [5.988, 1.342, 21.99], [5.268, 6.642, 16.328], [9.446, 1.629, 18.247], [8.989, 3.108, 15.981], [5.03, 4.898, 20.274], [6.037, 1.755, 14.539], [8.631, 10.059, 19.98], [2.134, 10.245, 17.19], [1.141, 0.394, 14.337], [3.684, 5.803, 20.99], [0.39, 7.23, 15.801], [3.272, 0.253, 19.657], [0.706, 10.044, 19.994], [3.244, 5.033, 15.063], [5.316, 3.857, 16.139], [5.252, 10.13, 16.976], [10.125, 1.767, 12.605], [2.825, 8.389, 15.676], [6.41, 0.162, 12.335], [8.537, 8.384, 21.813], [5.524, 1.938, 16.441], [9.156, 7.652, 16.572], [4.318, 5.317, 16.637], [8.345, 8.801, 15.619], [3.708, 3.386, 20.63], [4.428, 2.108, 18.351], [10.052, 3.006, 17.288], [1.252, 2.53, 16.864], [8.211, 6.252, 16.707], [5.402, 9.205, 18.439], [4.279, 6.217, 12.534], [1.592, 5.916, 15.126], [2.148, 8.214, 17.458]]}, "structure_after_r2SCAN": {"cell_angstrom": [10.5, 10.5, 31.0], "elements": "O Si Si O O Si Si O O Si O O O O O O Si Si O O O O O Si O O O O O Si O O Si Si Si O O O O O Si O Si O O Si O Si O O O O O O Si Si Si O Si O Si O O O O O Si Si Si O O O O O Hf O O O O O Hf O Hf O Hf O O O O Hf O O O O O Hf O Hf Hf O Hf O O Hf Hf O O O O Hf O O Hf O O Hf Hf O Hf Hf O Hf Hf O O O Hf O O O O Hf O Hf O O Hf Hf O O O O O O O Mo O O O O O O O O O O O O O O O Te Mo Mo O O O Mo O O Mo O Mo Te", "tags": "100010010110110111110011000011111010011100101100100110011100101100100111222212212121221211222221122221211212112212211212111111212112211222111111111111111111111111111111111111", "positions_angstrom": [[0.768, 2.96, 10.728], [0.858, 0.258, 6.727], [0.683, 7.931, 6.379], [0.767, 7.976, 8.009], [0.615, 4.534, 15.078], [5.648, 7.048, 6.634], [1.409, 3.101, 6.792], [5.634, 8.126, 11.689], [6.904, 7.275, 5.581], [5.403, 0.985, 13.257], [1.844, 0.397, 11.827], [8.52, 2.298, 8.254], [4.846, 2.075, 12.159], [4.291, 10.347, 10.889], [2.857, 6.079, 8.099], [4.219, 0.033, 13.799], [2.893, 6.937, 12.283], [4.664, 1.446, 10.665], [10.349, 9.43, 12.596], [2.208, 9.009, 10.021], [10.346, 3.455, 6.534], [1.143, 9.414, 5.845], [3.693, 1.542, 16.051], [9.565, 8.608, 11.437], [4.306, 6.373, 5.978], [8.108, 4.556, 7.033], [7.948, 8.412, 7.666], [8.141, 2.042, 5.781], [8.044, 8.946, 11.572], [7.438, 2.47, 9.501], [9.28, 4.39, 11.616], [2.367, 6.605, 10.787], [5.535, 6.54, 11.472], [8.178, 8.204, 6.045], [6.549, 9.379, 11.298], [1.36, 10.481, 8.25], [1.685, 6.778, 5.851], [3.285, 1.898, 9.993], [6.472, 9.503, 9.667], [2.942, 8.551, 12.441], [8.206, 0.493, 6.335], [6.148, 6.028, 7.782], [9.798, 2.83, 11.426], [6.993, 0.261, 7.43], [1.811, 6.402, 13.382], [2.841, 9.726, 11.307], [1.627, 2.932, 8.379], [8.802, 3.104, 6.858], [10.086, 9.204, 10.013], [5.395, 8.51, 7.363], [6.852, 3.969, 9.284], [10.152, 4.523, 18.31], [4.83, 6.22, 10.022], [9.749, 0.4, 6.849], [2.838, 5.842, 6.505], [2.136, 3.013, 9.868], [8.574, 5.766, 11.053], [9.588, 6.973, 11.514], [6.639, 9.308, 8.098], [1.596, 1.596, 6.159], [0.56, 0.386, 12.843], [2.412, 4.269, 6.219], [7.021, 5.886, 11.628], [6.034, 1.658, 9.794], [9.667, 7.594, 5.856], [8.064, 9.692, 5.34], [3.276, 5.848, 9.664], [0.899, 9.18, 9.1], [7.376, 5.182, 8.35], [8.417, 5.896, 9.409], [8.474, 2.183, 10.718], [3.017, 4.328, 10.078], [4.63, 6.605, 23.875], [4.3, 8.354, 25.686], [3.151, 10.104, 25.26], [7.108, 4.855, 25.64], [8.524, 4.981, 21.853], [9.553, 8.357, 25.683], [7.151, 10.108, 23.68], [6.728, 8.236, 18.314], [0.487, 1.355, 24.154], [0.96, 4.756, 21.808], [5.744, 4.854, 24.162], [8.5, 1.27, 21.802], [3.154, 3.104, 25.258], [1.856, 4.86, 25.636], [5.952, 10.342, 19.87], [7.157, 6.599, 23.678], [6.154, 6.234, 19.93], [7.309, 10.036, 21.565], [4.627, 3.105, 23.867], [4.626, 10.107, 23.876], [9.878, 6.608, 23.87], [1.855, 1.355, 25.626], [9.552, 4.86, 25.687], [2.182, 10.102, 21.452], [6.085, 8.355, 22.013], [8.407, 6.605, 25.263], [5.742, 1.357, 24.165], [9.55, 1.35, 25.682], [8.405, 3.106, 25.268], [9.264, 3.154, 20.406], [1.902, 3.109, 23.674], [1.999, 2.904, 21.548], [2.561, 1.44, 18.171], [7.157, 3.105, 23.682], [0.851, 6.729, 20.026], [9.878, 3.109, 23.878], [6.213, 3.261, 20.102], [9.906, 8.407, 20.238], [9.872, 10.105, 23.865], [7.111, 8.354, 25.632], [9.914, 1.175, 20.279], [1.902, 10.102, 23.673], [1.906, 6.604, 23.674], [7.612, 3.12, 21.633], [9.956, 5.094, 20.293], [4.296, 1.359, 25.686], [4.734, 1.575, 20.453], [3.154, 6.604, 25.261], [3.872, 8.08, 18.417], [2.851, 10.357, 15.162], [7.37, 6.739, 21.584], [9.803, 8.335, 18.127], [1.382, 2.281, 19.682], [3.207, 8.448, 21.366], [0.493, 4.859, 24.159], [8.757, 6.664, 20.02], [1.858, 8.357, 25.63], [0.691, 1.35, 22.003], [0.707, 8.409, 22.026], [8.405, 10.104, 25.262], [7.108, 1.359, 25.641], [2.082, 6.876, 21.584], [5.949, 4.842, 22.042], [4.298, 4.85, 25.681], [0.491, 8.358, 24.155], [5.74, 8.356, 24.162], [2.501, 6.112, 16.977], [3.287, 1.301, 21.91], [4.403, 4.932, 18.468], [6.028, 1.358, 22.01], [5.304, 6.602, 16.335], [9.477, 1.613, 18.272], [9.047, 3.117, 16.02], [5.064, 4.887, 20.31], [6.048, 1.713, 14.554], [8.666, 10.055, 20.002], [2.166, 10.209, 17.198], [1.171, 0.355, 14.339], [3.71, 5.795, 21.019], [0.412, 7.137, 15.79], [3.33, 0.218, 19.666], [0.746, 10.039, 20.003], [3.294, 4.959, 15.084], [5.375, 3.823, 16.173], [5.256, 10.082, 17.014], [10.137, 1.718, 12.596], [2.853, 8.354, 15.688], [6.431, 0.111, 12.347], [8.573, 8.378, 21.832], [5.535, 1.911, 16.451], [9.195, 7.592, 16.589], [4.353, 5.279, 16.662], [8.371, 8.716, 15.62], [3.74, 3.38, 20.647], [4.448, 2.102, 18.35], [10.101, 2.99, 17.329], [1.293, 2.498, 16.893], [8.236, 6.212, 16.785], [5.38, 9.204, 18.505], [4.328, 6.189, 12.54], [1.64, 5.844, 15.129], [2.18, 8.181, 17.462]]}, "run_times": ["melt and quench of 2 cells with the learned potential PET-MAD, 64 runs (174 atoms): 2,649 to 7,517 s each on 4 vCPUs (AMD EPYC, Intel Xeon).", "r²SCAN relaxation, 128 runs (174 atoms): 119 to 996 s each on 16 vCPUs (AMD EPYC, Intel Xeon).", "HSE06 single point, 4 runs (174 atoms): 611 to 1,104 s each on 16 vCPUs (AMD EPYC, Intel Xeon)."]}